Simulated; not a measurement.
{"formula": "C26H31NO4", "space_group": "P1", "property": "relaxed structure and formation energy", "method": {"name": "r²SCAN+rVV10", "program": "dft", "known_error": "On molecular and organic crystals with hydrogen in our tests, none with a Hubbard U, it put 14 formation energies 0.1 eV per atom below their measured enthalpies, and made volumes 5% too small, on average. Its competing phases and elements may have used any of our builds. Put on one zero, their energies agreed within 0.13 meV per atom in nine of ten, but about one magnetic run in fifty ended in another state."}, "notes": ["The hull is built from a list of measured and predicted phases of these elements, in the same method. Most of those were relaxed by a learned potential and then loosely by DFT, which in a few left the potential's cell as it was.", "The formation energy leaves out zero-point energy, which matters with so much hydrogen.", "The cohesive energy is relative to free atoms, and not to free molecules.", "An organic compound can lie far above the hull and still keep, since its bonds change only over high barriers.", "The groups are judged by their atoms' distances, and leave out bonds to metals.", "A label such as C1 counts that element's sites, in the structure's order.", "The formation energy is relative to graphite, H₂ molecules, O₂ molecules and N₂ molecules.", "Our list of phases has no other structure of this formula, so none was compared.", "In a crystal of molecules, the gap in r²SCAN+rVV10 was typically 35 to 45% narrower than by G₀W₀ in our tests."], "values": {"formation_energy_eV_per_atom": -0.146, "energy_above_hull_meV_per_atom": 189, "cohesive_energy_eV_per_atom": 4.81, "band_gap_eV": 3.62, "gap_is_direct": false, "least_direct_gap_eV": 3.64, "density_g_per_cm3": 1.35, "volume_Å3_per_atom": 8.37, "magnetic_order": "none", "covalent_groups_of_non_metals_per_formula_unit": {"C26H31NO4": 1}, "dimensions_of_bonding": 0, "is_polar": true, "nearest_neighbours_Å": {"H–O": 0.98, "C–H": 1.08, "C–C": 1.34, "C–O": 1.36, "C–N": 1.45}, "neighbours": {"C1": "4 C (1 at 1.53, 2 at 1.54 and 1 at 1.55 Å)", "C2 and C25": "1 O at 1.36 to 1.37 Å and 2 C at 1.39 to 1.41 Å", "C3": "1 H at 1.10 Å and 3 C (1 at 1.50, 1 at 1.52 and 1 at 1.54 Å)", "C4, C5, C10, C12, C14, C21 and C23": "1 H at 1.08 to 1.09 Å and 2 C at 1.39 to 1.40 Å (C–C–C 119 to 122°)", "C6, C18 and C20": "2 H at 1.09 to 1.10 Å (106 to 108° apart) and 2 C at 1.51 to 1.55 Å (C–C–C 111 to 115°)", "C7": "1 H at 1.09 Å and 2 C at 1.34 and 1.50 Å (C–C–C 122°)", "C8": "2 H at 1.09 Å (110° apart), 1 O at 1.45 Å and 1 C at 1.50 Å (O–C–C 109°)", "C9, C24 and C26": "3 C at 1.39 to 1.53 Å", "C11": "2 C at 1.34 and 1.50 Å and 1 O at 1.36 Å", "C13": "1 H at 1.10 Å, 1 O at 1.42 Å and 2 C at 1.50 and 1.53 Å", "C15": "3 H (2 at 1.09 and 1 at 1.10 Å) and 1 N at 1.45 Å", "C16 and C22": "3 H at 1.09 to 1.10 Å and 1 O at 1.42 to 1.43 Å", "C17": "2 H at 1.09 and 1.10 Å (106° apart), 1 N at 1.47 Å and 1 C at 1.52 Å (N–C–C 111°)", "C19": "1 H at 1.10 Å, 1 N at 1.47 Å and 2 C at 1.52 and 1.53 Å", "H1, H2, H3, H4, H5, H6, H7, H8, H9, H10, H11, H12, H13, H14, H16, H17, H18, H19, H20, H21, H22, H23, H24, H25, H26, H27, H28, H29, H30 and H31": "1 C at 1.08 to 1.10 Å", "H15": "1 O at 0.98 Å, facing 1 N at 1.98 Å (O–H···N 143°)", "O1, O3 and O4": "2 C at 1.36 to 1.45 Å (116° apart)", "O2": "1 H at 0.98 Å and 1 C at 1.42 Å", "N": "3 C (1 at 1.45 and 2 at 1.47 Å)"}, "lowest_mixture_of_other_formulas": [{"formula": "CH4", "space_group": "I-43m", "share_of_atoms": 0.403, "formation_energy_eV_per_atom": -0.258, "structure_is_from": "the Materials Project"}, {"formula": "C", "share_of_atoms": 0.339}, {"formula": "H2O", "space_group": "R-3", "share_of_atoms": 0.145, "formation_energy_eV_per_atom": -1.067, "structure_is_from": "the Materials Project"}, {"formula": "NH3·H2O", "space_group": "Pbca", "share_of_atoms": 0.113, "formation_energy_eV_per_atom": -0.675}], "energy_above_that_mixture_meV_per_atom": 189}, "structure": {"cell": {"a": 7.494, "b": 8.34, "c": 9.855, "alpha": 80.06, "beta": 67.92, "gamma": 65.34}, "sites": [["C", "1a", 0, 0, 0], ["C", "1a", 0.0083, 0.1731, 0.1854], ["C", "1a", 0.0093, 0.0131, 0.8398], ["C", "1a", 0.1167, 0.7803, 0.5399], ["C", "1a", 0.1459, 0.6219, 0.6182], ["C", "1a", 0.1847, 0.8286, 0.0082], ["C", "1a", 0.2189, -0.0036, 0.7302], ["C", "1a", 0.2234, 0.9571, 0.3127], ["C", "1a", 0.2428, 0.7852, 0.3942], ["C", "1a", 0.3012, 0.4658, 0.5512], ["C", "1a", 0.3948, 0.9108, 0.7613], ["C", "1a", 0.395, 0.6278, 0.3271], ["C", "1a", 0.3985, 0.8262, 0.9076], ["C", "1a", 0.4248, 0.4683, 0.4053], ["C", "1a", 0.4577, 0.3243, 0.8877], ["C", "1a", 0.6108, 0.9451, 0.5206], ["C", "1a", 0.6085, 0.1487, 0.066], ["C", "1a", 0.7875, 0.9877, 0.0936], ["C", "1a", 0.836, 0.1806, 0.8152], ["C", "1a", 0.8803, 0.337, 0.8342], ["C", "1a", 0.8971, 0.4839, 0.026], ["C", "1a", 0.8921, 0.4941, 0.4457], ["C", "1a", 0.9211, 0.488, 0.158], ["C", "1a", 0.9277, 0.3278, 0.9717], ["C", "1a", 0.9697, 0.3335, 0.2411], ["C", "1a", 0.9929, 0.1676, 0.0487], ["H", "1a", 0.0487, 0.6197, 0.7317], ["H", "1a", 0.1609, 0.7231, 0.9735], ["H", "1a", 0.1873, 0.7951, 0.1193], ["H", "1a", 0.2134, 0.0541, 0.3799], ["H", "1a", 0.2233, 0.0496, 0.6209], ["H", "1a", 0.3246, 0.3425, 0.6133], ["H", "1a", 0.3563, 0.9369, 0.2115], ["H", "1a", 0.3169, 0.2955, 0.9355], ["H", "1a", 0.428, 0.4442, 0.9393], ["H", "1a", 0.4933, 0.6309, 0.2139], ["H", "1a", 0.4865, 0.3517, 0.7707], ["H", "1a", 0.4603, 0.1333, 0.1227], ["H", "1a", 0.5052, 0.687, 0.8869], ["H", "1a", 0.5338, 0.0889, 0.5162], ["H", "1a", 0.5489, 0.9768, 0.9123], ["H", "1a", 0.5467, 0.3474, 0.3524], ["H", "1a", 0.5414, 0.8868, 0.4729], ["H", "1a", 0.5944, 0.268, 0.1099], ["H", "1a", 0.7766, 0.9064, 0.4597], ["H", "1a", 0.7519, 0.4621, 0.8295], ["H", "1a", 0.7338, 0.5737, 0.4449], ["H", "1a", 0.7692, 0.9775, 0.2098], ["H", "1a", 0.7828, 0.869, 0.0646], ["H", "1a", 0.8392, 0.185, 0.7023], ["H", "1a", 0.8421, 0.6075, 0.9677], ["H", "1a", 0.8899, 0.4646, 0.5579], ["H", "1a", 0.8899, 0.6124, 0.1994], ["H", "1a", 0.9742, 0.9021, 0.8266], ["H", "1a", 1.0146, 0.3394, 0.7385], ["H", "1a", 0.9963, 0.9019, 0.5921], ["H", "1a", 0.9943, 0.5658, 0.3905], ["O", "1a", 0.0353, 0.0249, 0.2745], ["O", "1a", 0.4794, 0.9015, 0.9781], ["O", "1a", 0.5921, 0.8826, 0.6669], ["O", "1a", 0.9697, 0.3281, 0.3799], ["N", "1a", 0.634, 0.173, 0.9097]], "relaxed_in": "r²SCAN+rVV10", "before_relaxation": {"source": "a measured one from the Crystallography Open Database", "space_group": "P1", "cell": {"a": 7.719, "b": 8.51, "c": 9.963, "alpha": 79.97, "beta": 67.66, "gamma": 64.61}, "sites": [["C", "1a", 0, 0, 0], ["C", "1a", 0.0025, 0.1725, 0.1859], ["C", "1a", 0.0069, 0.0157, 0.8415], ["C", "1a", 0.0977, 0.7924, 0.5372], ["C", "1a", 0.1241, 0.6391, 0.6184], ["C", "1a", 0.1861, 0.8332, 0.0052], ["C", "1a", 0.2106, 0.0024, 0.7318], ["C", "1a", 0.2149, 0.9594, 0.3115], ["C", "1a", 0.2319, 0.793, 0.3972], ["C", "1a", 0.2854, 0.4843, 0.5598], ["C", "1a", 0.3821, 0.9219, 0.7607], ["C", "1a", 0.3902, 0.6364, 0.3385], ["C", "1a", 0.3924, 0.8347, 0.904], ["C", "1a", 0.4175, 0.4836, 0.4191], ["C", "1a", 0.4609, 0.3181, 0.8972], ["C", "1a", 0.59, 0.9621, 0.5217], ["C", "1a", 0.6158, 0.1415, 0.0703], ["C", "1a", 0.7959, 0.9835, 0.0929], ["C", "1a", 0.8328, 0.1805, 0.8207], ["C", "1a", 0.8714, 0.3359, 0.8407], ["C", "1a", 0.8961, 0.4772, 0.0278], ["C", "1a", 0.9005, 0.4879, 0.4414], ["C", "1a", 0.9206, 0.4811, 0.1575], ["C", "1a", 0.923, 0.3246, 0.9749], ["C", "1a", 0.9654, 0.3301, 0.2402], ["C", "1a", 0.987, 0.1669, 0.051], ["H", "1a", 0.0317, 0.64, 0.7144], ["H", "1a", 0.1708, 0.7336, 0.9798], ["H", "1a", 0.1865, 0.8139, 0.106], ["H", "1a", 0.2091, 0.046, 0.3696], ["H", "1a", 0.2163, 0.0537, 0.6384], ["H", "1a", 0.3047, 0.3798, 0.616], ["H", "1a", 0.3359, 0.9378, 0.2219], ["H", "1a", 0.3449, 0.29, 0.944], ["H", "1a", 0.4289, 0.423, 0.948], ["H", "1a", 0.4806, 0.6347, 0.2417], ["H", "1a", 0.4819, 0.35, 0.796], ["H", "1a", 0.4879, 0.1244, 0.1255], ["H", "1a", 0.491, 0.7109, 0.8839], ["H", "1a", 0.5139, 0.088, 0.521], ["H", "1a", 0.5209, 0.972, 0.923], ["H", "1a", 0.5269, 0.3781, 0.3779], ["H", "1a", 0.5469, 0.898, 0.472], ["H", "1a", 0.6064, 0.246, 0.1082], ["H", "1a", 0.7249, 0.946, 0.474], ["H", "1a", 0.7481, 0.4434, 0.8451], ["H", "1a", 0.7529, 0.568, 0.442], ["H", "1a", 0.7818, 0.973, 0.1967], ["H", "1a", 0.796, 0.877, 0.0657], ["H", "1a", 0.8401, 0.1836, 0.718], ["H", "1a", 0.8597, 0.5821, 0.9732], ["H", "1a", 0.9039, 0.463, 0.536], ["H", "1a", 0.9069, 0.5861, 0.1894], ["H", "1a", 0.9826, 0.9155, 0.8248], ["H", "1a", 0.985, 0.346, 0.7545], ["H", "1a", 0.9869, 0.8976, 0.5778], ["H", "1a", 0.9939, 0.546, 0.391], ["O", "1a", 0.0308, 0.0254, 0.2748], ["O", "1a", 0.4663, 0.9105, 0.9755], ["O", "1a", 0.5752, 0.8997, 0.6663], ["O", "1a", 0.9687, 0.324, 0.3779], ["N", "1a", 0.6373, 0.1694, 0.9158]]}}, "measured": ["Measured at 133 K: a = 7.719 Å, b = 8.510 Å, c = 9.963 Å, α = 79.97°, β = 67.66° and γ = 64.61° (Zheng et al., Acta Crystallographica E, 2011; COD 2231842). The relaxed volume is 5.2% smaller. In the measured cell, the relaxed fractional coordinates put every atom but H within 0.17 Å of its measured place, and every H within 0.35 Å. A measured place of H is often rough, above all where it was found with X-rays, which hardly see H and put it too near the atom that it is bonded to."], "notes_on_the_results": {"notes": ["DFT reaches this structure both by itself and after a learned potential has taken the relaxation's first steps. No distortion of lower symmetry was looked for, except any that an order of spins or orbitals brings, so the crystal may be unstable against one.", "Its volume ends 5% smaller than in the measured structure from which it began. The calculation leaves out thermal and zero-point expansion.", "The strongest bonds, judged by their lengths, form separate C₂₆H₃₁O₄N groups, and the shortest contact between those is H–N at 1.98 Å. Between atoms other than H it is O–N at 2.83 Å.", "No moments survive from a start with parallel spins.", "The band gap is indirect, from the zone-boundary point k = (0, 0.5, 0.5) to the zone-boundary point k = (0, 0.5, 0). The least direct gap lies at the zone-boundary point k = (0, 0.5, 0). Here k is in the reciprocal axes of the conventional cell."]}, "run_times": {"relaxation_and_ground_state": ["The learned potential PET-MAD, first guess at the structure, which DFT may not use (62 atoms): 71 s on 4 vCPUs (AMD EPYC).", "r²SCAN+rVV10 single point, 2 runs (62 atoms, 18 k-points, spin-polarised): 20 to 23 s each on 16 vCPUs (AMD EPYC).", "r²SCAN+rVV10 relaxation, 3 runs (62 atoms): from 23 s (12 k-points, 11 steps) to 36 s (18 k-points, 13 steps) on 16 vCPUs (AMD EPYC), summing to 94 s.", "r²SCAN+rVV10 single point with band energies, 3 runs (62 atoms, 18 k-points): from 16 s (bands at 15 k-points) to 39 s (bands at 93 k-points) on 16 vCPUs (AMD EPYC), summing to 73 s.", "Together these used 61 vCPU-minutes."]}}